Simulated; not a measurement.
{"formula": "AgBi3Te5", "space_group": "C2/m", "property": "spin–orbit splittings at the band edges", "method": {"name": "r²SCAN with spin–orbit coupling", "program": "dft", "known_error": "In our tests on 11 semiconductors with no atom heavier than tellurium, r²SCAN's split-off energies were typically 5% under the measured ones (in Carrier and Wei, arXiv:cond-mat/0403409), while its gaps are usually too narrow, and its spin splittings have had only one test against measurement (Sakano et al., arXiv:1205.3005)."}, "notes": ["The bands, and so the gap, were made self-consistent with spin–orbit coupling, with no atom moved.", "The ground state's gap with the coupling is from another run, whose band edges were sought in another way.", "The remaining notes are on the crystal's structure and ground state.", "The ground state's band edges weren't searched for again with spin–orbit coupling, so its gap with that may be too wide. The ground state's two gaps alone don't show whether spin–orbit coupling has inverted the bands.", "r²SCAN+rVV10 puts Cu's and Ag's filled d levels too high, so such a compound's gap is typically 0.6 to 1.1 eV too narrow, and can close.", "With spin–orbit coupling a gap in r²SCAN+rVV10 is usually too narrow, unless the bands are inverted, so it needn't be nearer the real one than the gap without."], "values": {"r²SCAN_gap_without_the_coupling_eV": 0.41, "r²SCAN_gap_with_the_coupling_eV": 0.0}, "structure": {"cell": {"a": 14.661, "b": 4.412, "c": 18.42, "beta": 94.15}, "sites": [["Ag", "2a", 0, 0, 0], ["Ag", "2d", 0, 0.5, 0.5], ["Bi", "4i", 0.0295, 0, 0.2862], ["Bi", "4i", 0.2424, 0, 0.6069], ["Bi", "4i", 0.2809, 0, 0.1058], ["Te", "4i", 0.0707, 0, 0.8623], ["Te", "4i", 0.1328, 0, 0.4476], ["Te", "4i", 0.3369, 0, 0.7592], ["Te", "4i", 0.357, 0, 0.9627], ["Te", "4i", 0.4084, 0, 0.3596]], "relaxed_in": "r²SCAN+rVV10", "starting_structure": "a guess, made by putting other elements into another crystal's structure, and relaxing or resizing it with learned potentials"}, "ground_state": {"method": "r²SCAN+rVV10", "program": "dft", "energy_above_hull_meV_per_atom": 25, "magnetic_order": "none"}, "notes_on_the_results": {"notes": ["With the coupling any gap is under 0.05 eV in this functional, so there are no band edges to tell of."]}, "run_times": {"this_property": ["r²SCAN single point (18 atoms, 15 k-points): 10 s on 4 vCPUs (AMD EPYC).", "r²SCAN single point (18 atoms, 80 k-points): 12 s on 16 vCPUs (AMD EPYC).", "r²SCAN single point with band energies, 5 runs (18 atoms, 48 k-points): from 12 s (bands at 11 k-points) to 21 s (bands at 60 k-points) on 16 vCPUs (AMD EPYC), summing to 73 s.", "r²SCAN+SOC single point with band energies (18 atoms, 24 k-points, with a search for the band edges over many further k-points): 42 s on 16 vCPUs (AMD EPYC).", "Together these used 35 vCPU-minutes."]}}